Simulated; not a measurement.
{"subject": "A step of wet etching: the Si–O bond of Si(OSiH₃)₂(OH)–OSiH₃, attacked in water by water, helped by NH₄⁺, with 3 further water molecules", "context": "The cluster is a free molecule that stands for one site of SiO₂, with no lattice to hold it. The etchant is met in ammonium salts. Clusters and etchants are crossed systematically, so this needn't be a workable etch, and one step's rate isn't a film's etch rate.", "cluster_smiles": "O[Si:1](O[SiH3])(O[SiH3])[O:2][SiH3]", "etchant_smiles": "[OH2:3].[NH4+]", "numbered_atoms": "1 is the centre, 2 leaves it, and 3 or an atom like it attacks. Protons on N, O, S and halogens are free to move, so the names are of the starting forms.", "total_charge": 1, "method": {"search": "A learned potential (OrbMol-v2), with a correction for the solvent that we fitted to DFT, searched at random for the complexes, intermediates and saddles, with protons passing directly or by way of the other molecules. It kept only paths on which the named etchant breaks the named bond, though a water may bind the centre too, and which leave the cluster's other bonds whole. So an attack by another of the molecules, on another bond or on a capping group may be faster. Most of that search ran on a quicker network that we taught to copy the potential, which then refined the lowest. All structures are closed shells, so no path by way of radicals, or of the solid's own electrons and holes, was searched.", "structures_and_vibrations": "B3LYP-D4 in PySCF, in a C-PCM continuum of water with SMD's radii (but at least 2 Å for metals), then converged the lowest candidates, followed each saddle downhill to both its ends by relaxations in short steps, and gave the vibrations, by differences of its forces. Its basis is def2-SVP on H to F, and def2-TZVP on heavier atoms without the main groups' f functions, with diffuse functions on N, chalcogens and halogens. Every structure, vibration and energy here is from DFT or beyond. ", "energies": "Final energies are single points by PySCF, in the def2-TZVPD basis with density fitting, in SMD's continuum of water at 25 °C, with SMD18's radii for Br and I and at least 2 Å for each metal. Elements past Kr have def2's scalar-relativistic core potentials, and there is no other relativity, no spin–orbit coupling and no counterpoise correction. The second continuum is C-PCM, with 1.2 times the van der Waals radii (1.32 Å for H, and at least 2.4 Å for metals) and no surface tensions. The values in a vacuum are on the same structures. There most ions with two or more negative charges don't bind their last electrons, which only the basis holds in. CCSD(T) is a composite estimate of its basis limit in a vacuum, with ωB97M-V's solvation energy added: Hartree–Fock in quadruple zeta, MP2's correlation extrapolated from triple and quadruple zeta (both by PySCF), and Psi4's DLPNO-CCSD(T) less its local MP2 in triple zeta, with its normal cut-offs, but for a tight one on pairs and looser ones on triples. The bases are jun-cc-pV(n+d)Z for H, B to F and Al to Cl, cc-pwCVnZ for the d block, and aug-cc-pwCVnZ less its highest diffuse shell for the heavier p block, with core potentials from Cu on. The d block's outer cores and the heavier p block's d shells are correlated, and other cores are frozen. On 14 small reactions of ours, the local approximation was 0.014 eV (0.6% of their mean size) from canonical CCSD(T) on average, and at most 0.04 eV (3%), and bound every complex a little too weakly.", "charges_and_bond_orders": "Charges, Wiberg's bond orders (both in intrinsic atomic orbitals) and frontier levels are ωB97M-V's in SMD. Atoms are numbered by their lines in that point's own structure, and angles are in degrees.", "free_energies": "A free energy adds to each method's energy the zero-point and thermal terms of a rigid rotor and harmonic oscillator, with Grimme's free-rotor entropy for soft modes, at 1 mol/L. Each state is the lowest arrangement that was found for it, with no symmetry number or entropy of conformers, so values are for one bond. Changes of conformer and of hydrogen bonds, the moves of protons away from an intermediate's centre or within the reactants' and products' complexes, and a metal's uptake of water are all taken to be fast.", "barriers_and_rates": "The barrier is the largest rise in free energy along the path, from the separate reactants, their complex, or any intermediate that is reached before that rise's top. B3LYP-D4, with estimated thermal terms, judges which minima off the path are so reached. But where such a minimum seemed deep enough to raise the barrier, and its way in lay within about 30 kJ/mol of that top, ωB97M-V at 25 °C settles it for all methods. Every method's barrier is along the path that is lowest by ωB97M-V, which needn't be its own lowest. Rates are Eyring's, with no tunnelling or recrossing. The continuum is that of pure water at 25 °C at every temperature, which is a rough stand-in for a hot or concentrated bath, and its own entropy is counted in the energy. Bringing molecules together costs a gas's entropy here, so a barrier from the separate reactants probably grows too fast with temperature, by roughly 15 kJ/mol in 100 K, and these rates give no reliable activation energy."}, "known_errors": "These calculations missed their check against measurements, in every method. On 31 measured rates of molecules in water, ωB97M-V's barriers are 13 kJ/mol (17%) off on average, which is over a hundredfold in rate. It orders 49 of 53 clearly different pairs of molecules' rates rightly, but its differences are about as far off as the measured ones are large. Against 19 etch rates of Si, Ge and their compounds, each taken as one site's barrier, it's 27 kJ/mol (30%) off, and orders only 16 of 21 clear pairs rightly, so it doesn't predict selectivities. Its 22 activation energies are 30 kJ/mol (51%) too low on average. No molecule tested an oxidation, fluoride's attack on Si, or any bond of Si or Ge but Si–O, and nothing tested HfO₂, ZrO₂, a low-k film or any III–V compound but AlN. For Si–O bonds, ωB97M-V's barriers are 13 kJ/mol (19%) too high on average for four methylsiloxanes with H₃O⁺ and OH⁻, but 30 (30%) too low against six etch rates of silica. Water's own path also runs in such a bath, so a barrier above water's doesn't mean that this etchant slows the step. In our own tests, three new searches in place of the one, with an earlier and less thorough way of following them up, moved 102 barriers by 4 kJ/mol (6%) on average, 13 of them by over 10, and by at most 26. Converging and vibrating the structures again in a triple-zeta basis on every atom moved 21 smaller cases' barriers by 1.2 kJ/mol (1.4%) on average, and by at most 4. The forces leave out the grid's response. Adding it, on a finer grid, moved 34 structures' free energies by 0.3 kJ/mol on average (0.4% of a typical barrier), and by at most 3.", "separate_reactants": {"about": "The zero of every level is the cluster alone at 1 mol/L, and the etchant together with its waters at 1 mol/L, each in the continuum. The etchant's waters are arranged as in a further search, for forms with fewer hydrogen bonds, whose softer vibrations lower the free energy. ", "cluster": {"centre": "Si2", "centre's_charge": 1.96, "centre's_neighbours": [{"atoms": "Si2–O7", "group": "O(Si), which leaves", "length_ang": 1.622, "bond_order": 0.72, "charge": -1.02, "hydrogen_bonds_accepted": 0}, {"atoms": "Si2–O1", "group": "OH", "length_ang": 1.63, "bond_order": 0.76, "charge": -0.91, "hydrogen_bonds_accepted": 0, "angle_from_the_leaving_atom": 111}, {"atoms": "Si2–O3", "group": "O(Si)", "length_ang": 1.622, "bond_order": 0.72, "charge": -1.02, "hydrogen_bonds_accepted": 0, "angle_from_the_leaving_atom": 109}, {"atoms": "Si2–O5", "group": "O(Si)", "length_ang": 1.616, "bond_order": 0.73, "charge": -1.02, "hydrogen_bonds_accepted": 0, "angle_from_the_leaving_atom": 110}], "highest_filled_eV": -11.045, "lowest_empty_eV": 0.694}, "etchant_with_its_waters": {"molecules": "NH₄⁺ + 4 H₂O", "highest_filled_eV": -11.827, "imaginary_modes_counted_as_real_per_cm": ["42i", "26i", "24i"]}}, "mechanism": "associative: the centre takes a new group, and the bond breaks afterwards", "lowest_path_found": [{"point": "the reactants' complex", "molecules": "Si₄H₁₀O₄ + NH₄⁺ + 4 H₂O", "free_energy_at_25_C_kJ_per_mol": {"ωB97M-V": 33.7, "PBE0-D3(BJ)": 26.1, "r²SCAN-D4": 22.7, "LC-ωPBE-D3(BJ)": 35.6, "ωB97M-V in C-PCM": 34.8}, "energy_without_thermal_terms_by_ωB97M-V_kJ_per_mol": -58.2, "centre": "Si2", "centre's_charge": 1.94, "centre's_neighbours": [{"atoms": "Si2–O7", "group": "O(Si), which leaves", "length_ang": 1.643, "bond_order": 0.69, "charge": -1.01, "hydrogen_bonds_accepted": 1}, {"atoms": "Si2–O1", "group": "OH", "length_ang": 1.623, "bond_order": 0.77, "charge": -0.9, "hydrogen_bonds_accepted": 1, "angle_from_the_leaving_atom": 111}, {"atoms": "Si2–O3", "group": "O(Si)", "length_ang": 1.615, "bond_order": 0.75, "charge": -1.01, "hydrogen_bonds_accepted": 0, "angle_from_the_leaving_atom": 108}, {"atoms": "Si2–O5", "group": "O(Si)", "length_ang": 1.616, "bond_order": 0.74, "charge": -1.01, "hydrogen_bonds_accepted": 0, "angle_from_the_leaving_atom": 107}]}, {"point": "saddle 1", "what": "Between the two ends of its descents, Si2–O9 forms, H30 moves from O9 to O11 and H34 moves from O11 to O13.", "unstable_mode_per_cm": "449i", "that_mode_mostly_changes": ["O11–H34", "O13–H34"], "free_energy_at_25_C_kJ_per_mol": {"ωB97M-V": 95.8, "PBE0-D3(BJ)": 86.4, "r²SCAN-D4": 72.7, "LC-ωPBE-D3(BJ)": 90.5, "ωB97M-V in C-PCM": 107.9}, "energy_without_thermal_terms_by_ωB97M-V_kJ_per_mol": -1.9, "note": "By ωB97M-V, with the thermal terms, it lies under a neighbouring minimum, and so is no barrier from that side.", "centre": "Si2", "centre's_charge": 1.85, "centre's_neighbours": [{"atoms": "Si2–O7", "group": "O(Si), which leaves", "length_ang": 1.673, "bond_order": 0.66, "charge": -1.02, "hydrogen_bonds_accepted": 0}, {"atoms": "Si2–O1", "group": "OH", "length_ang": 1.696, "bond_order": 0.67, "charge": -0.87, "hydrogen_bonds_accepted": 1, "angle_from_the_leaving_atom": 119}, {"atoms": "Si2–O3", "group": "O(Si)", "length_ang": 1.676, "bond_order": 0.67, "charge": -1.02, "hydrogen_bonds_accepted": 0, "angle_from_the_leaving_atom": 120}, {"atoms": "Si2–O5", "group": "O(Si)", "length_ang": 1.75, "bond_order": 0.54, "charge": -1.02, "hydrogen_bonds_accepted": 0, "angle_from_the_leaving_atom": 92}, {"atoms": "Si2–O9", "group": "OH", "length_ang": 1.82, "bond_order": 0.49, "charge": -0.83, "hydrogen_bonds_accepted": 2, "angle_from_the_leaving_atom": 86}], "other_changing_bonds": [{"atoms": "O9–H30", "length_ang": 1.549, "bond_order": 0.18}, {"atoms": "O11–H30", "length_ang": 1.024, "bond_order": 0.66}, {"atoms": "O11–H34", "length_ang": 1.246, "bond_order": 0.39}, {"atoms": "O13–H34", "length_ang": 1.173, "bond_order": 0.45}], "other_imaginary_modes_counted_as_real_per_cm": ["27i"]}, {"point": "intermediate 1", "what": "an adduct", "molecules": "Si₄H₁₁O₅⁻ + NH₄⁺ + H₃O⁺ + 2 H₂O", "free_energy_at_25_C_kJ_per_mol": {"ωB97M-V": 96.4, "PBE0-D3(BJ)": 90.1, "r²SCAN-D4": 79.8, "LC-ωPBE-D3(BJ)": 97.4, "ωB97M-V in C-PCM": 107.7}, "energy_without_thermal_terms_by_ωB97M-V_kJ_per_mol": -13.6, "centre": "Si2", "centre's_charge": 1.85, "centre's_neighbours": [{"atoms": "Si2–O7", "group": "O(Si), which leaves", "length_ang": 1.819, "bond_order": 0.48, "charge": -0.97, "hydrogen_bonds_accepted": 1}, {"atoms": "Si2–O1", "group": "OH", "length_ang": 1.692, "bond_order": 0.67, "charge": -0.88, "hydrogen_bonds_accepted": 1, "angle_from_the_leaving_atom": 89}, {"atoms": "Si2–O3", "group": "O(Si)", "length_ang": 1.672, "bond_order": 0.65, "charge": -1.0, "hydrogen_bonds_accepted": 0, "angle_from_the_leaving_atom": 88}, {"atoms": "Si2–O5", "group": "O(Si)", "length_ang": 1.745, "bond_order": 0.56, "charge": -1.03, "hydrogen_bonds_accepted": 0, "angle_from_the_leaving_atom": 180}, {"atoms": "Si2–O13", "group": "OH", "length_ang": 1.694, "bond_order": 0.67, "charge": -0.88, "hydrogen_bonds_accepted": 1, "angle_from_the_leaving_atom": 88}]}, {"point": "saddle 2", "what": "Between the two ends of its descents, H32 moves from O12 to O7.", "unstable_mode_per_cm": "548i", "that_mode_mostly_changes": ["O7–H32", "O12–H32"], "free_energy_at_25_C_kJ_per_mol": {"ωB97M-V": 89.4, "PBE0-D3(BJ)": 83.1, "r²SCAN-D4": 72.3, "LC-ωPBE-D3(BJ)": 88.1, "ωB97M-V in C-PCM": 95.1}, "energy_without_thermal_terms_by_ωB97M-V_kJ_per_mol": -9.7, "note": "By ωB97M-V, with the thermal terms, it lies under a neighbouring minimum, and so is no barrier from that side.", "centre": "Si2", "centre's_charge": 1.86, "centre's_neighbours": [{"atoms": "Si2–O7", "group": "O(Si), which leaves", "length_ang": 1.883, "bond_order": 0.42, "charge": -0.91, "hydrogen_bonds_accepted": 1}, {"atoms": "Si2–O1", "group": "OH", "length_ang": 1.682, "bond_order": 0.68, "charge": -0.88, "hydrogen_bonds_accepted": 1, "angle_from_the_leaving_atom": 88}, {"atoms": "Si2–O3", "group": "O(Si)", "length_ang": 1.665, "bond_order": 0.66, "charge": -1.0, "hydrogen_bonds_accepted": 0, "angle_from_the_leaving_atom": 86}, {"atoms": "Si2–O5", "group": "O(Si)", "length_ang": 1.723, "bond_order": 0.58, "charge": -1.03, "hydrogen_bonds_accepted": 0, "angle_from_the_leaving_atom": 179}, {"atoms": "Si2–O13", "group": "OH", "length_ang": 1.682, "bond_order": 0.68, "charge": -0.87, "hydrogen_bonds_accepted": 1, "angle_from_the_leaving_atom": 86}], "other_changing_bonds": [{"atoms": "O7–H32", "length_ang": 1.222, "bond_order": 0.4}, {"atoms": "O12–H32", "length_ang": 1.196, "bond_order": 0.43}]}, {"point": "intermediate 2", "what": "an adduct", "molecules": "Si₄H₁₂O₅ + NH₄⁺ + 3 H₂O", "free_energy_at_25_C_kJ_per_mol": {"ωB97M-V": 87.1, "PBE0-D3(BJ)": 85.5, "r²SCAN-D4": 76.6, "LC-ωPBE-D3(BJ)": 90.5, "ωB97M-V in C-PCM": 89.8}, "energy_without_thermal_terms_by_ωB97M-V_kJ_per_mol": -20.1, "centre": "Si2", "centre's_charge": 1.87, "centre's_neighbours": [{"atoms": "Si2–O7", "group": "OH(Si), which leaves", "length_ang": 2.006, "bond_order": 0.33, "charge": -0.84, "hydrogen_bonds_accepted": 0}, {"atoms": "Si2–O1", "group": "OH", "length_ang": 1.658, "bond_order": 0.72, "charge": -0.89, "hydrogen_bonds_accepted": 1, "angle_from_the_leaving_atom": 88}, {"atoms": "Si2–O3", "group": "O(Si)", "length_ang": 1.657, "bond_order": 0.67, "charge": -1.0, "hydrogen_bonds_accepted": 0, "angle_from_the_leaving_atom": 81}, {"atoms": "Si2–O5", "group": "O(Si)", "length_ang": 1.703, "bond_order": 0.61, "charge": -1.03, "hydrogen_bonds_accepted": 0, "angle_from_the_leaving_atom": 177}, {"atoms": "Si2–O13", "group": "OH", "length_ang": 1.675, "bond_order": 0.69, "charge": -0.88, "hydrogen_bonds_accepted": 1, "angle_from_the_leaving_atom": 84}]}, {"point": "saddle 3", "what": "Between the two ends of its descents, Si2–O7 breaks.", "unstable_mode_per_cm": "87i", "that_mode_mostly_changes": ["Si2–O7"], "free_energy_at_25_C_kJ_per_mol": {"ωB97M-V": 85.5, "PBE0-D3(BJ)": 85.1, "r²SCAN-D4": 76.2, "LC-ωPBE-D3(BJ)": 90.6, "ωB97M-V in C-PCM": 87.1}, "energy_without_thermal_terms_by_ωB97M-V_kJ_per_mol": -18.6, "note": "By ωB97M-V, with the thermal terms, it lies under a neighbouring minimum, and so is no barrier from that side.", "centre": "Si2", "centre's_charge": 1.88, "centre's_neighbours": [{"atoms": "Si2–O7", "group": "OH(Si), which leaves", "length_ang": 2.195, "bond_order": 0.24, "charge": -0.86, "hydrogen_bonds_accepted": 0}, {"atoms": "Si2–O1", "group": "OH", "length_ang": 1.645, "bond_order": 0.74, "charge": -0.89, "hydrogen_bonds_accepted": 1, "angle_from_the_leaving_atom": 85}, {"atoms": "Si2–O3", "group": "O(Si)", "length_ang": 1.643, "bond_order": 0.69, "charge": -1.0, "hydrogen_bonds_accepted": 0, "angle_from_the_leaving_atom": 79}, {"atoms": "Si2–O5", "group": "O(Si)", "length_ang": 1.679, "bond_order": 0.64, "charge": -1.02, "hydrogen_bonds_accepted": 0, "angle_from_the_leaving_atom": 177}, {"atoms": "Si2–O13", "group": "OH", "length_ang": 1.665, "bond_order": 0.7, "charge": -0.88, "hydrogen_bonds_accepted": 1, "angle_from_the_leaving_atom": 81}]}, {"point": "the products' complex", "molecules": "Si₃H₈O₄ + SiH₄O + NH₄⁺ + 3 H₂O", "free_energy_at_25_C_kJ_per_mol": {"ωB97M-V": 43.5, "PBE0-D3(BJ)": 32.9, "r²SCAN-D4": 28.8, "LC-ωPBE-D3(BJ)": 44.8, "ωB97M-V in C-PCM": 45.8}, "energy_without_thermal_terms_by_ωB97M-V_kJ_per_mol": -53.3, "centre": "Si2", "centre's_charge": 1.94, "centre's_neighbours": [{"atoms": "Si2–O7", "group": "OH(Si), which leaves", "length_ang": 3.627, "bond_order": 0, "charge": -0.89, "hydrogen_bonds_accepted": 1}, {"atoms": "Si2–O1", "group": "OH", "length_ang": 1.636, "bond_order": 0.75, "charge": -0.9, "hydrogen_bonds_accepted": 1}, {"atoms": "Si2–O3", "group": "O(Si)", "length_ang": 1.619, "bond_order": 0.74, "charge": -1.01, "hydrogen_bonds_accepted": 0}, {"atoms": "Si2–O5", "group": "O(Si)", "length_ang": 1.622, "bond_order": 0.73, "charge": -1.01, "hydrogen_bonds_accepted": 0}, {"atoms": "Si2–O13", "group": "OH", "length_ang": 1.634, "bond_order": 0.75, "charge": -0.91, "hydrogen_bonds_accepted": 1}]}], "barrier": {"at_25_C_kJ_per_mol": {"ωB97M-V": 96.4, "PBE0-D3(BJ)": 90.1, "r²SCAN-D4": 79.8, "LC-ωPBE-D3(BJ)": 97.4, "ωB97M-V in C-PCM": 107.9}, "range_over_the_methods_kJ_per_mol": 28.1, "that_range_as_percent_of_ωB97M-V's_barrier": 29, "by_ωB97M-V_it_runs": "from the separate reactants to intermediate 1", "its_parts_by_ωB97M-V_kJ_per_mol": {"energy_in_a_vacuum": 63.2, "the_continuum": -76.8, "zero_point_energy": 29.3, "thermal_enthalpy": -17.7, "minus_T_times_entropy": 98.4}, "the_same_rise_by_the_structures'_B3LYP-D4_kJ_per_mol": 102.3}, "rates": [{"celsius": 25, "barrier_by_ωB97M-V_kJ_per_mol": 96.4, "log10_of_the_rate_per_second_with_1_mol_per_L_of_etchant": {"ωB97M-V": -4.1, "PBE0-D3(BJ)": -3.0, "r²SCAN-D4": -1.2, "LC-ωPBE-D3(BJ)": -4.3, "ωB97M-V in C-PCM": -6.1}, "log10_of_the_dilute_rate_constant_from_the_separate_reactants_by_ωB97M-V_L_per_mol_s": -4.1}, {"celsius": 80, "barrier_by_ωB97M-V_kJ_per_mol": 112.6, "log10_of_the_rate_per_second_with_1_mol_per_L_of_etchant": {"ωB97M-V": -3.8, "PBE0-D3(BJ)": -2.9, "r²SCAN-D4": -1.3, "LC-ωPBE-D3(BJ)": -3.9, "ωB97M-V in C-PCM": -5.5}}], "another_path": {"mechanism": "associative: the centre takes a new group, and the bond breaks afterwards", "points": ["the reactants' complex", {"point": "saddle 4", "what": "Between the two ends of its descents, Si2–O9 forms.", "unstable_mode_per_cm": "91i", "that_mode_mostly_changes": ["Si2–O9"], "free_energy_at_25_C_kJ_per_mol": {"ωB97M-V": 66.7, "PBE0-D3(BJ)": 69.0, "r²SCAN-D4": 60.1, "LC-ωPBE-D3(BJ)": 71.8, "ωB97M-V in C-PCM": 70.6}, "energy_without_thermal_terms_by_ωB97M-V_kJ_per_mol": -32.6, "note": "By ωB97M-V, with the thermal terms, it lies under a neighbouring minimum, and so is no barrier from that side.", "centre": "Si2", "centre's_charge": 1.88, "centre's_neighbours": [{"atoms": "Si2–O7", "group": "O(Si), which leaves", "length_ang": 1.644, "bond_order": 0.7, "charge": -1.01, "hydrogen_bonds_accepted": 0}, {"atoms": "Si2–O1", "group": "OH", "length_ang": 1.657, "bond_order": 0.72, "charge": -0.87, "hydrogen_bonds_accepted": 1, "angle_from_the_leaving_atom": 118}, {"atoms": "Si2–O3", "group": "O(Si)", "length_ang": 1.638, "bond_order": 0.71, "charge": -1.01, "hydrogen_bonds_accepted": 0, "angle_from_the_leaving_atom": 116}, {"atoms": "Si2–O5", "group": "O(Si)", "length_ang": 1.68, "bond_order": 0.63, "charge": -1.02, "hydrogen_bonds_accepted": 0, "angle_from_the_leaving_atom": 99}, {"atoms": "Si2–O9", "group": "OH₂", "length_ang": 2.222, "bond_order": 0.24, "charge": -0.74, "hydrogen_bonds_accepted": 0, "angle_from_the_leaving_atom": 82}]}, {"point": "intermediate 3", "what": "an adduct", "molecules": "Si₄H₁₂O₅ + NH₄⁺ + 3 H₂O", "free_energy_at_25_C_kJ_per_mol": {"ωB97M-V": 68.4, "PBE0-D3(BJ)": 68.5, "r²SCAN-D4": 61.8, "LC-ωPBE-D3(BJ)": 70.6, "ωB97M-V in C-PCM": 71.4}, "energy_without_thermal_terms_by_ωB97M-V_kJ_per_mol": -30.1, "centre": "Si2", "centre's_charge": 1.87, "centre's_neighbours": [{"atoms": "Si2–O7", "group": "O(Si), which leaves", "length_ang": 1.673, "bond_order": 0.65, "charge": -1.01, "hydrogen_bonds_accepted": 1}, {"atoms": "Si2–O1", "group": "OH", "length_ang": 1.659, "bond_order": 0.74, "charge": -0.9, "hydrogen_bonds_accepted": 0, "angle_from_the_leaving_atom": 120}, {"atoms": "Si2–O3", "group": "O(Si)", "length_ang": 1.653, "bond_order": 0.69, "charge": -1.02, "hydrogen_bonds_accepted": 0, "angle_from_the_leaving_atom": 116}, {"atoms": "Si2–O5", "group": "O(Si)", "length_ang": 1.71, "bond_order": 0.58, "charge": -1.02, "hydrogen_bonds_accepted": 0, "angle_from_the_leaving_atom": 94}, {"atoms": "Si2–O9", "group": "OH₂", "length_ang": 1.994, "bond_order": 0.35, "charge": -0.71, "hydrogen_bonds_accepted": 0, "angle_from_the_leaving_atom": 86}]}, {"point": "saddle 5", "what": "Between the two ends of its descents, H25 moves from O13 to O9 and H33 moves from O9 to O12.", "unstable_mode_per_cm": "637i", "that_mode_mostly_changes": ["O12–H33", "O9–H33"], "free_energy_at_25_C_kJ_per_mol": {"ωB97M-V": 107.6, "PBE0-D3(BJ)": 96.2, "r²SCAN-D4": 84.2, "LC-ωPBE-D3(BJ)": 103.4, "ωB97M-V in C-PCM": 118.1}, "energy_without_thermal_terms_by_ωB97M-V_kJ_per_mol": 2.9, "centre": "Si2", "centre's_charge": 1.85, "centre's_neighbours": [{"atoms": "Si2–O7", "group": "O(Si), which leaves", "length_ang": 1.674, "bond_order": 0.67, "charge": -1.02, "hydrogen_bonds_accepted": 0}, {"atoms": "Si2–O1", "group": "OH", "length_ang": 1.696, "bond_order": 0.66, "charge": -0.86, "hydrogen_bonds_accepted": 1, "angle_from_the_leaving_atom": 122}, {"atoms": "Si2–O3", "group": "O(Si)", "length_ang": 1.67, "bond_order": 0.66, "charge": -1.01, "hydrogen_bonds_accepted": 0, "angle_from_the_leaving_atom": 118}, {"atoms": "Si2–O5", "group": "O(Si)", "length_ang": 1.799, "bond_order": 0.51, "charge": -1.01, "hydrogen_bonds_accepted": 1, "angle_from_the_leaving_atom": 91}, {"atoms": "Si2–O13", "group": "OH", "length_ang": 1.786, "bond_order": 0.53, "charge": -0.85, "hydrogen_bonds_accepted": 1, "angle_from_the_leaving_atom": 91}], "other_changing_bonds": [{"atoms": "O9–H25", "length_ang": 1.04, "bond_order": 0.64}, {"atoms": "O9–H33", "length_ang": 1.195, "bond_order": 0.43}, {"atoms": "O12–H33", "length_ang": 1.226, "bond_order": 0.41}, {"atoms": "O13–H25", "length_ang": 1.51, "bond_order": 0.2}]}, "intermediate 1", "saddle 2", "intermediate 2", "saddle 3", "the products' complex"], "barrier_at_25_C_kJ_per_mol": {"ωB97M-V": 107.6, "PBE0-D3(BJ)": 96.2, "r²SCAN-D4": 84.2, "LC-ωPBE-D3(BJ)": 103.4, "ωB97M-V in C-PCM": 118.1}}, "net_reaction": {"about": "That bond's reaction with the neutral reagent, between separate molecules in the continuum with no explicit water, each at 1 mol/L but for water, which is pure. Against eight measured equilibria, ωB97M-V's net reactions are 28 kJ/mol (109%) too favourable for the four in which HF replaces a borate's OH, and 6 (47%) off on average for the rest.", "smiles": "O + O[Si](O[SiH3])(O[SiH3])O[SiH3] >> O[SiH3] + O[Si](O)(O[SiH3])O[SiH3]", "free_energy_at_25_C_kJ_per_mol": {"ωB97M-V": 3.9, "PBE0-D3(BJ)": 5.3, "r²SCAN-D4": 3.0, "LC-ωPBE-D3(BJ)": 7.3, "CCSD(T)": 6.0, "ωB97M-V in C-PCM": 4.2}, "energy_without_thermal_terms_by_ωB97M-V_kJ_per_mol": 19.4}, "other_saddles_or_held_points": {"about": "These are the structures' own B3LYP-D4 energies, with no thermal terms, above the reactants' complex. None is on the paths above.", "list": [{"between": ["the products' complex", "intermediate 3"], "is_a_saddle": true, "energy_kJ_per_mol": 81.9, "changing_bonds_ang": ["O–H 1.56", "O–H 1.56", "O–H 1.02", "O–H 1.22", "O–H 1.02", "O–H 1.21"]}]}, "starts_in_the_search": 10117, "series": ["Si–OSiH₃, with OH or OSiH₃ on the centre, in which what changes is the number of OSiH₃ groups on the centre", "Si(OSiH₃)₂R–OSiH₃, in which what changes is the group R on the centre", "Si(OH)–OSiH₃, with OSiH₃ or NHSiH₃ on the centre, in which what changes is the number of NHSiH₃ groups on the centre", "M(OSiH₃)₂(OH)–OSiH₃, in which what changes is the element M", "Si(OSiH₃)₂(OH)–OSiH₃ with each etchant"], "structures_ang": {"the separate cluster": ["O -2.136 1.673 -0.412", "Si -0.853 0.694 -0.181", "O -0.679 -0.334 -1.424", "Si -0.400 -1.881 -1.924", "O -1.164 -0.119 1.180", "Si -0.639 -0.753 2.608", "O 0.509 1.562 -0.025", "Si 2.131 1.660 -0.311", "H -2.162 2.243 -1.194", "H -0.120 -2.741 -0.749", "H 0.766 -1.879 -2.837", "H -1.598 -2.378 -2.639", "H -0.802 -2.225 2.562", "H 0.788 -0.408 2.813", "H -1.459 -0.191 3.706", "H 2.403 2.894 -1.083", "H 2.575 0.473 -1.080", "H 2.839 1.712 0.989"], "the reactants' complex": ["O -0.083 -0.890 -1.303", "Si -1.088 0.218 -0.673", "O -1.969 -0.437 0.511", "Si -2.846 -0.206 1.892", "O -2.010 0.817 -1.858", "Si -2.701 0.686 -3.349", "O -0.247 1.480 -0.042", "Si 0.113 3.047 -0.480", "O 0.886 -2.781 0.269", "N 3.029 -0.849 0.405", "O 0.125 -1.945 2.715", "O 2.390 0.088 -2.210", "O 1.250 0.524 2.174", "H 0.253 -1.640 -0.728", "H -4.092 0.525 1.558", "H -3.179 -1.535 2.447", "H -2.057 0.582 2.866", "H -4.079 0.162 -3.201", "H -2.735 2.035 -3.957", "H -1.902 -0.233 -4.193", "H -1.134 3.840 -0.563", "H 1.001 3.585 0.572", "H 0.802 3.047 -1.791", "H 1.428 1.179 2.866", "H 0.661 -3.703 0.073", "H 2.534 -1.756 0.359", "H 2.957 -0.397 -0.532", "H 2.544 -0.260 1.113", "H 4.010 -0.985 0.664", "H 0.563 -2.599 1.193", "H 0.596 -2.360 3.452", "H 1.472 -0.215 -2.035", "H 2.313 1.042 -2.364", "H 0.512 -1.041 2.637", "H 0.685 0.976 1.515"], "saddle 1": ["O -1.113 -1.115 -1.118", "Si -0.752 -0.299 0.323", "O -1.687 -0.526 1.695", "Si -2.902 0.382 2.339", "O -1.726 1.061 -0.193", "Si -2.800 1.462 -1.345", "O 0.622 0.653 0.401", "Si 0.850 2.247 0.067", "O 0.309 -1.676 0.862", "N 2.081 -0.662 2.680", "O 2.335 -2.306 -0.589", "O 0.322 -0.108 -3.232", "O 2.662 -0.602 -2.273", "H -0.747 -2.010 -1.161", "H -3.300 -0.290 3.602", "H -2.453 1.758 2.661", "H -4.092 0.449 1.457", "H -3.885 0.454 -1.490", "H -3.423 2.760 -0.976", "H -2.151 1.626 -2.675", "H 0.083 3.129 0.980", "H 2.298 2.506 0.278", "H 0.523 2.587 -1.339", "H 3.044 0.194 -1.865", "H -0.174 -2.433 1.225", "H 2.822 -0.191 2.150", "H 2.499 -1.381 3.280", "H 1.604 0.032 3.267", "H 1.386 -1.094 2.005", "H 1.505 -2.099 -0.026", "H 2.175 -3.156 -1.031", "H 0.117 0.834 -3.336", "H -0.279 -0.427 -2.513", "H 2.497 -1.420 -1.450", "H 1.751 -0.341 -2.661"], "intermediate 1": ["O -0.036 0.244 1.148", "Si 0.830 -0.731 0.072", "O 2.485 -0.930 0.217", "Si 3.430 -2.069 0.935", "O 0.496 -2.139 1.047", "Si -0.221 -2.441 2.477", "O 1.166 0.735 -0.949", "Si 2.662 1.229 -1.452", "O -2.198 -0.160 -2.142", "N -2.823 0.486 0.630", "O -2.067 3.252 0.137", "O -0.818 1.992 -1.807", "O 0.033 -1.413 -1.258", "H 0.072 1.193 0.983", "H 3.219 -3.412 0.342", "H 4.836 -1.659 0.696", "H 3.200 -2.137 2.399", "H -0.078 -3.891 2.771", "H 0.398 -1.683 3.598", "H -1.674 -2.118 2.454", "H 3.364 0.206 -2.263", "H 3.532 1.667 -0.334", "H 2.415 2.410 -2.322", "H -2.530 -0.443 -3.007", "H -1.409 -0.726 -1.933", "H -3.558 0.124 1.244", "H -2.925 0.111 -0.328", "H -2.858 1.519 0.581", "H -1.878 0.228 0.982", "H -2.629 3.984 -0.165", "H -1.504 3.630 0.833", "H 0.040 1.499 -1.428", "H -1.456 1.236 -2.044", "H -1.249 2.519 -1.062", "H -0.266 -2.311 -1.050"], "saddle 2": ["O -0.438 -1.834 -0.936", "Si 0.341 -1.019 0.312", "O 1.995 -1.115 0.476", "Si 3.003 -2.031 1.402", "O 0.018 -2.283 1.438", "Si -0.650 -3.771 1.392", "O 0.682 0.390 -0.888", "Si 2.199 0.939 -1.309", "O -2.997 -0.611 -1.262", "N -0.180 2.852 1.256", "O -1.775 3.735 -0.964", "O -1.275 1.296 -1.978", "O -0.513 0.120 1.207", "H -0.262 -1.485 -1.822", "H 2.837 -3.477 1.121", "H 4.385 -1.626 1.046", "H 2.784 -1.781 2.847", "H 0.034 -4.666 0.422", "H -0.524 -4.372 2.745", "H -2.094 -3.720 1.038", "H 3.012 -0.105 -1.972", "H 2.920 1.508 -0.150", "H 1.946 2.030 -2.285", "H -3.534 -1.007 -1.966", "H -2.275 -1.253 -1.097", "H 0.807 3.111 1.150", "H -0.524 3.225 2.147", "H -0.733 3.261 0.475", "H -0.281 1.804 1.246", "H -2.702 3.944 -0.766", "H -1.463 4.462 -1.528", "H -0.299 0.877 -1.430", "H -2.023 0.665 -1.764", "H -1.512 2.191 -1.613", "H -0.911 -0.255 2.007"], "intermediate 2": ["O -0.264 0.292 0.960", "Si 0.645 -0.735 0.028", "O 2.296 -0.737 0.160", "Si 3.394 -1.717 0.908", "O 0.380 -2.108 0.998", "Si -0.289 -2.463 2.446", "O 1.044 0.834 -1.158", "Si 2.596 1.415 -1.454", "O -2.428 -0.167 -2.133", "N -3.082 0.099 0.591", "O -0.731 2.990 0.607", "O -0.967 2.155 -2.029", "O -0.054 -1.375 -1.354", "H -0.277 1.259 0.780", "H 3.351 -3.087 0.344", "H 4.728 -1.122 0.655", "H 3.151 -1.774 2.369", "H -0.028 -3.895 2.736", "H 0.295 -1.642 3.539", "H -1.759 -2.242 2.432", "H 3.420 0.407 -2.150", "H 3.241 1.879 -0.210", "H 2.383 2.576 -2.353", "H -2.878 -0.560 -2.895", "H -1.597 -0.682 -1.998", "H -3.558 -0.693 1.037", "H -3.064 -0.027 -0.445", "H -3.571 0.968 0.831", "H -2.092 0.147 0.913", "H -0.008 3.634 0.678", "H -1.402 3.295 1.237", "H 0.253 1.346 -1.569", "H -1.641 1.444 -2.135", "H -1.143 2.572 -1.159", "H -0.345 -2.288 -1.210"], "saddle 3": ["O -0.262 0.266 0.943", "Si 0.611 -0.828 0.078", "O 2.252 -0.775 0.160", "Si 3.425 -1.672 0.898", "O 0.334 -2.169 1.049", "Si -0.341 -2.533 2.496", "O 1.050 0.874 -1.238", "Si 2.596 1.464 -1.457", "O -2.428 -0.156 -2.111", "N -3.096 0.112 0.607", "O -0.669 2.953 0.573", "O -1.020 2.214 -2.094", "O -0.063 -1.406 -1.331", "H -0.252 1.228 0.733", "H 3.444 -3.051 0.355", "H 4.715 -1.005 0.610", "H 3.205 -1.721 2.363", "H -0.099 -3.970 2.766", "H 0.259 -1.726 3.589", "H -1.806 -2.286 2.475", "H 3.459 0.462 -2.118", "H 3.192 1.899 -0.175", "H 2.459 2.646 -2.347", "H -2.887 -0.565 -2.860", "H -1.600 -0.674 -1.974", "H -3.581 -0.679 1.043", "H -3.067 -0.010 -0.430", "H -3.583 0.983 0.845", "H -2.110 0.153 0.938", "H 0.074 3.576 0.630", "H -1.311 3.266 1.230", "H 0.276 1.382 -1.643", "H -1.666 1.475 -2.164", "H -1.153 2.600 -1.202", "H -0.355 -2.327 -1.238"], "the products' complex": ["O -0.450 0.452 1.383", "Si 0.166 -1.011 0.985", "O -0.278 -2.048 2.146", "Si -0.759 -2.330 3.697", "O 1.779 -0.898 0.863", "Si 3.169 -1.479 0.188", "O 0.724 2.453 0.066", "Si 2.348 2.509 -0.269", "O -2.969 -1.521 -0.935", "N 0.236 0.008 -2.759", "O -2.840 1.045 0.041", "O -1.188 2.253 -1.780", "O -0.363 -1.545 -0.466", "H 0.001 1.239 0.972", "H -1.531 -1.171 4.205", "H -1.608 -3.542 3.699", "H 0.433 -2.550 4.550", "H 3.459 -2.827 0.734", "H 3.016 -1.560 -1.284", "H 4.264 -0.548 0.535", "H 2.718 1.454 -1.248", "H 3.045 2.280 1.014", "H 2.723 3.832 -0.828", "H -3.503 -2.109 -0.379", "H -3.122 -0.613 -0.580", "H 1.235 0.220 -2.850", "H -0.104 -0.404 -3.634", "H 0.090 -0.659 -1.969", "H -0.293 0.882 -2.545", "H -3.529 1.517 0.532", "H -2.113 0.876 0.682", "H -1.915 1.911 -1.201", "H 0.060 2.497 -0.678", "H -1.551 3.009 -2.266", "H -1.350 -1.624 -0.621"], "saddle 4": ["O -1.769 -1.077 -0.840", "Si -1.104 0.029 0.199", "O -1.475 -0.040 1.793", "Si -2.318 0.935 2.825", "O -2.051 1.337 -0.265", "Si -3.314 1.675 -1.251", "O 0.371 0.653 -0.171", "Si 0.826 2.105 -0.812", "O 0.116 -1.738 0.773", "N 3.480 -0.631 0.207", "O 1.729 -2.124 -1.427", "O -0.061 -0.967 -3.134", "O 1.888 -0.653 2.596", "H -1.574 -2.009 -0.666", "H -3.742 1.024 2.421", "H -2.224 0.322 4.170", "H -1.728 2.295 2.857", "H -4.507 0.866 -0.891", "H -3.641 3.113 -1.094", "H -2.970 1.410 -2.671", "H 2.301 2.052 -0.956", "H 0.212 2.325 -2.142", "H 0.465 3.222 0.093", "H 2.220 -1.135 3.370", "H 0.715 -1.443 1.497", "H 3.677 0.312 -0.145", "H 2.968 -0.570 1.112", "H 2.893 -1.153 -0.483", "H 4.369 -1.123 0.349", "H 0.717 -1.979 0.027", "H 1.993 -3.006 -1.731", "H -0.351 -1.478 -3.905", "H -0.815 -0.995 -2.509", "H 1.147 -1.748 -2.137", "H 1.558 0.192 2.943"], "intermediate 3": ["O 2.739 0.258 -0.412", "Si 1.123 0.179 -0.783", "O 0.497 -1.006 -1.751", "Si -0.176 -0.980 -3.256", "O 1.228 1.381 -1.994", "Si 2.386 2.140 -2.860", "O 0.018 1.027 0.142", "Si -0.334 2.650 0.088", "O 1.029 -1.229 0.626", "N -2.219 -0.568 1.048", "O 0.798 -0.402 3.130", "O -0.969 -3.046 0.261", "O -1.883 -0.458 3.882", "H 3.056 -0.380 0.243", "H -0.688 -2.346 -3.516", "H 0.826 -0.632 -4.293", "H -1.302 -0.017 -3.318", "H 3.186 3.063 -2.013", "H 3.313 1.174 -3.506", "H 1.718 2.936 -3.921", "H -1.111 3.003 -1.122", "H -1.168 2.911 1.286", "H 0.899 3.466 0.161", "H 0.921 -0.910 1.572", "H 0.356 -1.938 0.472", "H -1.461 0.055 0.710", "H -2.241 -0.533 2.088", "H -3.120 -0.272 0.661", "H -1.994 -1.534 0.742", "H -0.139 -0.388 3.435", "H 1.103 0.515 3.212", "H -1.046 -3.392 -0.643", "H -0.993 -3.826 0.838", "H -2.212 0.317 4.366", "H -2.140 -1.222 4.424"], "saddle 5": ["O -0.055 -1.397 0.875", "Si 0.891 -0.054 0.452", "O 2.058 0.526 1.497", "Si 3.518 0.077 2.096", "O -0.324 1.021 1.229", "Si -0.135 1.991 2.540", "O 0.691 0.740 -1.007", "Si 0.143 2.225 -1.449", "O 1.110 -2.878 -2.022", "N -2.891 0.587 0.262", "O -2.554 -0.793 -2.245", "O -1.125 -2.787 -1.127", "O 2.010 -1.218 -0.312", "H -0.767 -1.166 1.489", "H 3.451 -1.269 2.718", "H 3.898 1.071 3.128", "H 4.557 0.066 1.034", "H 0.842 3.086 2.318", "H 0.260 1.236 3.757", "H -1.463 2.611 2.799", "H 0.571 2.444 -2.853", "H 0.720 3.298 -0.602", "H -1.336 2.313 -1.398", "H 1.183 -2.486 -2.908", "H 1.526 -2.198 -1.355", "H -3.392 1.472 0.136", "H -2.803 0.107 -0.658", "H -3.421 -0.007 0.908", "H -1.934 0.777 0.658", "H -3.376 -1.037 -2.702", "H -2.047 -0.278 -2.893", "H -0.831 -2.318 -0.293", "H -0.036 -2.879 -1.684", "H -1.672 -2.112 -1.612", "H 2.732 -0.772 -0.777"]}, "run_times": ["search by a learned potential (OrbMol-v2) plus a model of solvation (35 atoms): 832 s on 32 vCPUs (AMD EPYC).", "convergence of saddles, with the descents to their ends, by B3LYP-D4 in C-PCM water, in PySCF, 7 runs (35 atoms): 657 to 3,587 s each on 16 vCPUs (AMD EPYC, Intel Xeon).", "relaxation of the lowest candidates by B3LYP-D4 in C-PCM water, in PySCF, 6 runs (35 atoms): 81 to 944 s each on 16 vCPUs (AMD EPYC, Intel Xeon).", "vibrations by B3LYP-D4 in C-PCM water, in PySCF, 10 runs (35 atoms): 925 to 1,657 s each on 32 vCPUs (AMD EPYC, Intel Xeon).", "def2-TZVPD single points in PySCF, in four functionals in SMD water, and in ωB97M-V also in C-PCM and a vacuum, 13 runs (35 atoms): 782 to 1,326 s each on 8 vCPUs (AMD EPYC, Intel Xeon).", "search by a learned potential (OrbMol-v2) plus a model of solvation, 3 runs (15 to 18 atoms): 133 to 461 s each on 16 vCPUs (AMD EPYC, Intel Xeon).", "relaxation of the lowest candidates by B3LYP-D4 in C-PCM water, in PySCF (18 atoms): 395 s on 8 vCPUs (AMD EPYC).", "vibrations by B3LYP-D4 in C-PCM water, in PySCF, 2 runs (15 to 18 atoms): 145 to 315 s each on 16 vCPUs (AMD EPYC).", "relaxation of the lowest candidates by B3LYP-D4 in C-PCM water, in PySCF, 4 runs (3 to 17 atoms): 17 to 315 s each on 4 vCPUs (AMD EPYC, Intel Xeon).", "vibrations by B3LYP-D4 in C-PCM water, in PySCF, 3 runs (3 to 17 atoms): 7 to 412 s each on 4 vCPUs (AMD EPYC).", "search by a learned potential (OrbMol-v2) plus a model of solvation, 2 runs (3 to 6 atoms): 10 to 18 s each on 4 vCPUs (AMD EPYC).", "def2-TZVPD single points in PySCF, in four functionals in SMD water, and in ωB97M-V also in C-PCM and a vacuum, 5 runs (3 to 18 atoms): 18 to 286 s each on 4 vCPUs (AMD EPYC)."]}